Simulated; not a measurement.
{"formula": "Ba2Ag2SbAs", "space_group": "P-6m2", "property": "spin–orbit splittings at the band edges", "method": {"name": "r²SCAN with spin–orbit coupling", "program": "dft", "known_error": "In our tests on 11 semiconductors with no atom heavier than tellurium, r²SCAN's split-off energies were typically 5% under the measured ones (in Carrier and Wei, arXiv:cond-mat/0403409), while its gaps are usually too narrow, and its spin splittings have had only one test against measurement (Sakano et al., arXiv:1205.3005)."}, "notes": ["The bands, and so the gap, were made self-consistent with spin–orbit coupling, with no atom moved.", "The remaining notes are on the crystal's structure and ground state.", "With spin–orbit coupling a gap in r²SCAN+rVV10 is usually too narrow, so it needn't be nearer the real one than the gap without."], "caution": "The crystal's structure or ground state is in some doubt; see the notes after the results.", "structure": {"cell": {"a": 4.734, "c": 9.046}, "sites": [["Ba", "2g", 0, 0, 0.2408], ["Ag", "1c", "1/3", "2/3", 0], ["Ag", "1f", "2/3", "1/3", 0.5], ["Sb", "1d", "1/3", "2/3", 0.5], ["As", "1e", "2/3", "1/3", 0]], "relaxed_in": "r²SCAN+rVV10", "starting_structure": "a calculated one from the Open Quantum Materials Database"}, "values": {"r²SCAN_gap_without_the_coupling_eV": 0.16, "r²SCAN_gap_with_the_coupling_eV": 0.0}, "ground_state": {"method": "r²SCAN+rVV10", "program": "dft", "energy_above_hull_meV_per_atom": 14, "magnetic_order": "none"}, "notes_on_the_results": {"notes": ["With the coupling any gap is under 0.05 eV in this functional, so there are no band edges to tell of.", "HSE06 with the coupling keeps a gap, of 0.30 eV.", "The remaining notes are on the crystal's structure and ground state.", "In r²SCAN+rVV10, a gap as narrow as this crystal's is often half the real one, or less."]}, "run_times": {"this_property": ["r²SCAN single point, 2 runs (6 atoms): 7 s (75 k-points) and 12 s (256 k-points) on 4 vCPUs (AMD EPYC).", "r²SCAN single point with band energies, 2 runs (6 atoms, 196 k-points): 10 s (bands at 3 k-points) and 25 s (bands at 84 k-points) on 4 vCPUs (AMD EPYC).", "r²SCAN+SOC single point with band energies (6 atoms, 108 k-points, with a search for the band edges over many further k-points): 16 s on 16 vCPUs (AMD EPYC).", "Together these used 7.9 vCPU-minutes."]}}